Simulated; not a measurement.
{"formula": "Sn4SbTe7", "space_group": "P-3m1", "property": "orbital make-up of the electronic states", "method": {"name": "r²SCAN+rVV10, with Löwdin's projections of the states", "program": "our DFT code", "known_error": "In our tests on 61 crystals, our DFT code and VASP agreed within 0.05 eV on a centre and 1 point on a share nine times in ten, but another choice of orbitals often changes a share by 10 to 60% of itself, and typically moves a centre by 0.1 eV, or by 0.3 for an early metal's d and 0.7 for a metal's p."}, "notes": ["Our DFT code projects the states on free atoms' orbitals, made orthogonal by Löwdin's method, and our own script averages over energy, so counts and shares are approximate.", "A shell's centre is the mean energy of the middle 80% of its filled states, over all its element's atoms, and its marks are the means around their 10% and 90% points. Its count includes its share of the bonds, so a formally empty shell has one too.", "Energies are from the Fermi level, and states are counted down to −17 eV. A shell may have gaps between its marks, so its centre is a mean and needn't be a level. Weight in a distant band can pull a mark far out, and the centre too.", "Densities of states are of both spins, and are converged to about 5%, except beside narrow peaks and in dips. Those at the Fermi level are averaged over about 0.1 eV, so beside a steep edge they take in its tail.", "The rest of the states lies in shells that aren't named, such as most elements' outer s, or in no orbital, as between the atoms.", "These states are calculated without spin–orbit coupling, which would split Sb 5p, Sn 5p and Te 5p."], "values": {"filled_shells": {"Sn 5s": {"electrons_per_atom": 1.7, "centre_eV": -6.67, "lower_mark_eV": -10.5, "upper_mark_eV": -1.2}, "Sn 5p": {"electrons_per_atom": 2.2, "centre_eV": null, "lower_mark_eV": null, "upper_mark_eV": -1.4}, "Sb 5s": {"electrons_per_atom": 1.9, "centre_eV": -8.91, "lower_mark_eV": -12.4, "upper_mark_eV": -2.0}, "Sb 5p": {"electrons_per_atom": 2.8, "centre_eV": null, "lower_mark_eV": null, "upper_mark_eV": -1.5}, "Te 5s": {"electrons_per_atom": 1.8, "centre_eV": -11.19, "lower_mark_eV": -12.3, "upper_mark_eV": -6.7}, "Te 5p": {"electrons_per_atom": 4.2, "centre_eV": -2.7, "lower_mark_eV": -6.0, "upper_mark_eV": -0.8}}, "states_at_the_fermi_level_per_eV_per_atom": 0.45, "mean_states_per_eV_per_atom_in_ranges_from_the_fermi_level": {"−1.5 to 0 eV": 0.54, "−0.3 to 0 eV": 0.51, "0 to 0.3 eV": 0.47, "0 to 1.5 eV": 0.22}, "shares_at_the_fermi_level_percent": {"Te 5p": 62, "Sn 5s": 19, "Sn 5p": 9, "Sb 5p": 4, "Sb 5s": 2, "Te 5s": 2, "the rest": 3}, "states_at_the_fermi_level_per_eV_per_atom_of_its_element": {"Sn 5s": 0.26, "Sn 5p": 0.12, "Sb 5s": 0.099, "Sb 5p": 0.21, "Te 5s": 0.013, "Te 5p": 0.47}}, "structure": {"cell": {"a": 4.264, "c": 24.431}, "sites": [["Sn", "2d", "1/3", "2/3", 0.1653], ["Sn", "2d", "1/3", "2/3", 0.4207], ["Sb", "1a", 0, 0, 0], ["Te", "1b", 0, 0, 0.5], ["Te", "2c", 0, 0, 0.2318], ["Te", "2d", "1/3", "2/3", 0.6467], ["Te", "2d", "1/3", "2/3", 0.9248]], "relaxed_in": "r²SCAN+rVV10", "starting_structure": "a calculated one from the Alexandria database"}, "ground_state": {"method": "r²SCAN+rVV10", "program": "our DFT code", "energy_above_hull_meV_per_atom": 5, "magnetic_order": "none"}, "notes_on_the_results": {"notes": ["Part of Sn 5p lies far down, among the s bands, which pull its lower mark down to −11.4 eV, and can pull its centre too, which comes out at −4.00 eV, so neither is given as a value.", "Part of Sb 5p lies far down, among the s bands, which pull its lower mark down to −9.2 eV, and can pull its centre too, which comes out at −3.83 eV, so neither is given as a value.", "Within 1.5 eV of the Fermi level the density of states, per eV and atom and averaged over about 0.1 eV, is highest (0.79) at the lower end of that range. Within 1.5 eV of the Fermi level it is lowest (0.013) at +1.00 eV."]}, "run_times": {"this_property": ["Our DFT code, r²SCAN+rVV10 single point with density of states (12 atoms, 300 k-points, 972-point k-mesh for the density of states): 26 s on 16 vCPUs (AMD EPYC)."]}}